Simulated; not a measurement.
{"formula": "Li3VS4", "space_group": "P-43m", "property": "effective masses", "method": {"name": "r²SCAN+rVV10 without spin–orbit coupling or phonons, as the bare bands' conductivity masses, averaged over each edge's carriers at 300 K", "program": "The DFT code and BoltzTraP2 26.3.1", "known_error": "In our tests against HSE06 with spin–orbit coupling, r²SCAN's mean masses were 8% off for the electrons of 12 semiconductors and 13% off for the holes of nine, which were mostly too light."}, "notes": ["The distance to the next band is the least at one k-point, among the states within 0.1 eV of the edge.", "The remaining notes are on the crystal's structure and ground state.", "The gap in r²SCAN+rVV10 is typically 20 to 30% too narrow, by our tests."], "structure": {"cell": {"a": 5.87}, "sites": [["Li", "3c", 0, 0.5, 0.5], ["V", "1b", 0.5, 0.5, 0.5], ["S", "4e", 0.2888, 0.2888, 0.2888]], "relaxed_in": "r²SCAN+rVV10", "starting_structure": "a calculated one from the Materials Project"}, "values": {"electron_mass_mₑ": 2.6, "electron_density_of_states_mass_mₑ": 3.7, "effective_density_of_conduction_states_at_300_K_per_cm3": 1.8e+20, "conduction_bottom_at": "Γ", "distance_to_the_next_conduction_band_eV": 0.0, "hole_mass_mₑ": 1.9, "hole_density_of_states_mass_mₑ": 4.5, "effective_density_of_valence_states_at_300_K_per_cm3": 2.4e+20, "valence_top_at": "M", "distance_to_the_next_valence_band_eV": 0.01}, "ground_state": {"method": "r²SCAN+rVV10", "program": "dft", "energy_above_hull_meV_per_atom": 33, "magnetic_order": "none"}, "notes_on_the_results": {"notes": ["Two bands meet at the conduction bottom, to within 5 meV.", "The remaining notes are on the crystal's structure and ground state.", "Another structure of this formula, one from the Materials Project in space group Pmn2_1, lies 8 meV per atom below the crystal."]}, "run_times": {"this_property": ["r²SCAN+rVV10 single point with band energies, 2 runs (8 atoms, 54 k-points): 6 s (bands at 19 k-points) and 8 s (bands at 52 k-points) on 4 vCPUs (AMD EPYC).", "r²SCAN+rVV10 single point with band energies, 4 runs (8 atoms, 54 k-points): from 7 s (bands at 106 k-points) to 10 s (bands at 320 k-points) on 16 vCPUs (AMD EPYC), summing to 34 s.", "BoltzTraP2, band interpolation and Boltzmann transport (8 atoms, 5 bands, 289 irreducible k-points): 10 s on 4 vCPUs (AMD EPYC).", "Together these used 11 vCPU-minutes."]}}